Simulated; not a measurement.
{"material": "amorphous Si₀.₉Y₀.₁O₁.₉₅ on GaN", "family": "amorphous insulators on GaN and silicon carbide", "design": {"channel": "GaN", "host": "Si", "guest": "Y", "share": 0.1, "nitrogen": 0}, "what": "one periodic stack of amorphous Si₀.₉Y₀.₁O₁.₉₅ and GaN(0001), with two interfaces", "formula": "Ga120Y4H18N120O87Si36", "method": "Quenched from the melt with the learned potential PET-MAD, and partly relaxed in r²SCAN with the channel's inner planes held. The barriers use this stack's line-up, HSE06 edges for the channel, and dielectric-dependent PBE0 edges for the vibrating glass. The channel is two mirrored halves, whose backs are capped with hydrogen and face each other across a gap.", "check_against_measurements": {"summary": "Barriers for holes were compared with 18 photoemission values from three groups, mostly of simple oxides on GaN. A change of insulator within one group's values was 0.63 eV off, against 1.03 eV for predicting no change, but among the metal oxides alone it was hardly better than predicting no change. Barriers for electrons failed the same check (1.6 eV off, no better than no change), and oxynitrides, the interface's own dipole and the other properties are unchecked.", "properties": {"barrier for holes": {"bar": "missed, with an error in a change of 0.63 eV, where 0.5 was allowed and predicting no change gives 1.03", "least_change_taken_as_resolved": "0.65 eV"}}, "failed": {"barrier for electrons": "an error in a change of 1.63 eV, against a bar of 0.50 and 1.60 for predicting no change"}}, "known_limit": "Against 12 measured cases on GaN and SiC, ten of this method's conduction edges were within about 0.8 eV, as often high as low. MgO's was about 3 eV too low, and that of an oxide of Al and Ti 1.5 eV too high. So a change in the barrier for electrons between insulators was no better than predicting none.", "caveats": ["By our own rule, a cell is partly crystallised if its cations' strongest Bragg peak is over half a perfect crystal's. Glassy ones have 0.15 to 0.4 of it, and some lie between.", "The hybrid's gaps of these glasses can miss those of real films by about 2 eV either way. Silica's is 9.9 eV against a measured 8.9 (Afanas'ev and Stesmans, 2000), and MgO's barriers on GaN are 2.3 eV for holes and 0.1 for electrons, against a measured 1.2 and 2.8 (Supardan and colleagues, 2019)."], "against_photoemission": "This very pair wasn't compared. In the check's SiO₂ on GaN, the barrier for holes is within 0.1 eV of the median of 2 series of measurements (whose values span 1.2 eV). This design may miss by another amount.", "quench_ps": 13.8, "partly_crystallised": false, "strongest_bragg_peak_of_the_cations": 0.212, "barriers_ev": {"electrons": 4.164, "holes": 1.541}, "r2scan_gap_at_one_k_point_ev": 0.316, "largest_force_left_ev_angstrom": 0.089, "structure_from_learned_potential": {"lattice_angstrom": [[9.567, 5.524, 0.0], [-9.567, 5.524, 0.0], [0.0, 0.0, 46.489]], "sites_fractional": [["Ga", 0.9965, 0.4954, 0.6048], ["Ga", 0.1632, 0.8287, 0.6026], ["Ga", 0.9912, 0.9844, 0.6012], ["Ga", 0.1639, 0.3269, 0.6057], ["Ga", 0.3353, 0.6643, 0.604], ["Ga", 0.3335, 0.1746, 0.6012], ["Ga", 0.5057, 0.4926, 0.6053], ["Ga", 0.6648, 0.8334, 0.5957], ["Ga", 0.5013, 0.0023, 0.6025], ["Ga", 0.6626, 0.3296, 0.604], ["Ga", 0.8326, 0.6783, 0.6055], ["Ga", 0.8328, 0.166, 0.6005], ["N", 0.1659, 0.6605, 0.5911], ["N", 0.3326, 0.0013, 0.5913], ["N", 0.1563, 0.1588, 0.5898], ["N", 0.3364, 0.4954, 0.5926], ["N", 0.4982, 0.8347, 0.5889], ["N", 0.5044, 0.3336, 0.5874], ["N", 0.6657, 0.6684, 0.5888], ["N", 0.8323, 0.9982, 0.5882], ["N", 0.6657, 0.1649, 0.5885], ["N", 0.8324, 0.5037, 0.5933], ["N", 0.001, 0.8261, 0.5863], ["N", 0.0016, 0.3358, 0.5892], ["Ga", 0.1658, 0.6652, 0.5482], ["Ga", 0.3328, 0.0003, 0.5479], ["Ga", 0.1649, 0.1661, 0.5477], ["Ga", 0.3341, 0.4986, 0.549], ["Ga", 0.4984, 0.8336, 0.5464], ["Ga", 0.5013, 0.334, 0.5467], ["Ga", 0.667, 0.6649, 0.5468], ["Ga", 0.8348, 0.0011, 0.5461], ["Ga", 0.6663, 0.1669, 0.547], ["Ga", 0.8335, 0.5009, 0.549], ["Ga", 0.9998, 0.832, 0.5461], ["Ga", 0.0014, 0.3349, 0.5476], ["N", 0.0, 0.5, 0.5339], ["N", 0.1667, 0.8333, 0.5339], ["N", 0.0, 0.0, 0.5339], ["N", 0.1667, 0.3333, 0.5339], ["N", 0.3333, 0.6667, 0.5339], ["N", 0.3333, 0.1667, 0.5339], ["N", 0.5, 0.5, 0.5339], ["N", 0.6667, 0.8333, 0.5339], ["N", 0.5, 0.0, 0.5339], ["N", 0.6667, 0.3333, 0.5339], ["N", 0.8333, 0.6667, 0.5339], ["N", 0.8333, 0.1667, 0.5339], ["Ga", 0.0, 0.5, 0.4918], ["Ga", 0.1667, 0.8333, 0.4918], ["Ga", 0.0, 0.0, 0.4918], ["Ga", 0.1667, 0.3333, 0.4918], ["Ga", 0.3333, 0.6667, 0.4918], ["Ga", 0.3333, 0.1667, 0.4918], ["Ga", 0.5, 0.5, 0.4918], ["Ga", 0.6667, 0.8333, 0.4918], ["Ga", 0.5, 0.0, 0.4918], ["Ga", 0.6667, 0.3333, 0.4918], ["Ga", 0.8333, 0.6667, 0.4918], ["Ga", 0.8333, 0.1667, 0.4918], ["N", 0.1667, 0.6667, 0.478], ["N", 0.3333, 1.0, 0.478], ["N", 0.1667, 0.1667, 0.478], ["N", 0.3333, 0.5, 0.478], ["N", 0.5, 0.8333, 0.478], ["N", 0.5, 0.3333, 0.478], ["N", 0.6667, 0.6667, 0.478], ["N", 0.8333, 1.0, 0.478], ["N", 0.6667, 0.1667, 0.478], ["N", 0.8333, 0.5, 0.478], ["N", 0.0, 0.8333, 0.478], ["N", 1.0, 0.3333, 0.478], ["Ga", 0.1667, 0.6667, 0.4359], ["Ga", 0.3333, 1.0, 0.4359], ["Ga", 0.1667, 0.1667, 0.4359], ["Ga", 0.3333, 0.5, 0.4359], ["Ga", 0.5, 0.8333, 0.4359], ["Ga", 0.5, 0.3333, 0.4359], ["Ga", 0.6667, 0.6667, 0.4359], ["Ga", 0.8333, 1.0, 0.4359], ["Ga", 0.6667, 0.1667, 0.4359], ["Ga", 0.8333, 0.5, 0.4359], ["Ga", 0.0, 0.8333, 0.4359], ["Ga", 1.0, 0.3333, 0.4359], ["N", 0.0, 0.5, 0.4222], ["N", 0.1667, 0.8333, 0.4222], ["N", 0.0, 0.0, 0.4222], ["N", 0.1667, 0.3333, 0.4222], ["N", 0.3333, 0.6667, 0.4222], ["N", 0.3333, 0.1667, 0.4222], ["N", 0.5, 0.5, 0.4222], ["N", 0.6667, 0.8333, 0.4222], ["N", 0.5, 0.0, 0.4222], ["N", 0.6667, 0.3333, 0.4222], ["N", 0.8333, 0.6667, 0.4222], ["N", 0.8333, 0.1667, 0.4222], ["Ga", 0.0, 0.5, 0.3801], ["Ga", 0.1667, 0.8333, 0.3801], ["Ga", 0.0, 0.0, 0.3801], ["Ga", 0.1667, 0.3333, 0.3801], ["Ga", 0.3333, 0.6667, 0.3801], ["Ga", 0.3333, 0.1667, 0.3801], ["Ga", 0.5, 0.5, 0.3801], ["Ga", 0.6667, 0.8333, 0.3801], ["Ga", 0.5, 0.0, 0.3801], ["Ga", 0.6667, 0.3333, 0.3801], ["Ga", 0.8333, 0.6667, 0.3801], ["Ga", 0.8333, 0.1667, 0.3801], ["N", 0.1667, 0.6667, 0.3663], ["N", 0.3333, 1.0, 0.3663], ["N", 0.1667, 0.1667, 0.3663], ["N", 0.3333, 0.5, 0.3663], ["N", 0.5, 0.8333, 0.3663], ["N", 0.5, 0.3333, 0.3663], ["N", 0.6667, 0.6667, 0.3663], ["N", 0.8333, 1.0, 0.3663], ["N", 0.6667, 0.1667, 0.3663], ["N", 0.8333, 0.5, 0.3663], ["N", 0.0, 0.8333, 0.3663], ["N", 1.0, 0.3333, 0.3663], ["H", 0.3333, 1.0, 0.3444], ["H", 0.1667, 0.1667, 0.3444], ["H", 0.3333, 0.5, 0.3444], ["H", 0.5, 0.8333, 0.3444], ["H", 0.6667, 0.6667, 0.3444], ["H", 0.6667, 0.1667, 0.3444], ["H", 0.8333, 0.5, 0.3444], ["H", 0.0, 0.8333, 0.3444], ["H", 1.0, 0.3333, 0.3444], ["Ga", 0.0063, 0.5153, 0.994], ["Ga", 0.1725, 0.8488, 0.997], ["Ga", 0.9964, 0.0007, 0.9996], ["Ga", 0.1678, 0.3376, 0.9983], ["Ga", 0.3342, 0.6679, 0.9979], ["Ga", 0.3303, 0.1709, 0.0023], ["Ga", 0.4992, 0.5063, 0.0017], ["Ga", 0.668, 0.8376, 0.0018], ["Ga", 0.5026, 0.0051, 0.0061], ["Ga", 0.6629, 0.3374, 0.9988], ["Ga", 0.8308, 0.6682, 0.0021], ["Ga", 0.8371, 0.175, 0.9995], ["N", 0.1702, 0.6778, 0.0104], ["N", 0.3368, 0.0069, 0.0147], ["N", 0.1617, 0.1663, 0.0138], ["N", 0.3325, 0.5057, 0.0144], ["N", 0.4971, 0.8357, 0.0143], ["N", 0.4977, 0.3363, 0.0152], ["N", 0.6665, 0.6704, 0.0155], ["N", 0.8334, 0.0064, 0.0141], ["N", 0.667, 0.1734, 0.014], ["N", 0.8362, 0.5009, 0.0117], ["N", 0.0025, 0.836, 0.0137], ["N", 0.0024, 0.3467, 0.012], ["Ga", 0.1666, 0.6677, 0.054], ["Ga", 0.3323, 0.0003, 0.0567], ["Ga", 0.1653, 0.1669, 0.0557], ["Ga", 0.3328, 0.5004, 0.0557], ["Ga", 0.4989, 0.8317, 0.0565], ["Ga", 0.5002, 0.3338, 0.0563], ["Ga", 0.6664, 0.6665, 0.0567], ["Ga", 0.834, 0.0013, 0.0558], ["Ga", 0.6683, 0.169, 0.0563], ["Ga", 0.835, 0.4995, 0.0548], ["Ga", 0.0012, 0.8342, 0.0555], ["Ga", 0.0012, 0.3366, 0.0544], ["N", 0.0, 0.5, 0.0696], ["N", 0.1667, 0.8333, 0.0696], ["N", 0.0, 0.0, 0.0696], ["N", 0.1667, 0.3333, 0.0696], ["N", 0.3333, 0.6667, 0.0696], ["N", 0.3333, 0.1667, 0.0696], ["N", 0.5, 0.5, 0.0696], ["N", 0.6667, 0.8333, 0.0696], ["N", 0.5, 0.0, 0.0696], ["N", 0.6667, 0.3333, 0.0696], ["N", 0.8333, 0.6667, 0.0696], ["N", 0.8333, 0.1667, 0.0696], ["Ga", 0.0, 0.5, 0.1117], ["Ga", 0.1667, 0.8333, 0.1117], ["Ga", 0.0, 0.0, 0.1117], ["Ga", 0.1667, 0.3333, 0.1117], ["Ga", 0.3333, 0.6667, 0.1117], ["Ga", 0.3333, 0.1667, 0.1117], ["Ga", 0.5, 0.5, 0.1117], ["Ga", 0.6667, 0.8333, 0.1117], ["Ga", 0.5, 0.0, 0.1117], ["Ga", 0.6667, 0.3333, 0.1117], ["Ga", 0.8333, 0.6667, 0.1117], ["Ga", 0.8333, 0.1667, 0.1117], ["N", 0.1667, 0.6667, 0.1255], ["N", 0.3333, 1.0, 0.1255], ["N", 0.1667, 0.1667, 0.1255], ["N", 0.3333, 0.5, 0.1255], ["N", 0.5, 0.8333, 0.1255], ["N", 0.5, 0.3333, 0.1255], ["N", 0.6667, 0.6667, 0.1255], ["N", 0.8333, 1.0, 0.1255], ["N", 0.6667, 0.1667, 0.1255], ["N", 0.8333, 0.5, 0.1255], ["N", 0.0, 0.8333, 0.1255], ["N", 1.0, 0.3333, 0.1255], ["Ga", 0.1667, 0.6667, 0.1676], ["Ga", 0.3333, 1.0, 0.1676], ["Ga", 0.1667, 0.1667, 0.1676], ["Ga", 0.3333, 0.5, 0.1676], ["Ga", 0.5, 0.8333, 0.1676], ["Ga", 0.5, 0.3333, 0.1676], ["Ga", 0.6667, 0.6667, 0.1676], ["Ga", 0.8333, 1.0, 0.1676], ["Ga", 0.6667, 0.1667, 0.1676], ["Ga", 0.8333, 0.5, 0.1676], ["Ga", 0.0, 0.8333, 0.1676], ["Ga", 1.0, 0.3333, 0.1676], ["N", 0.0, 0.5, 0.1814], ["N", 0.1667, 0.8333, 0.1814], ["N", 0.0, 0.0, 0.1814], ["N", 0.1667, 0.3333, 0.1814], ["N", 0.3333, 0.6667, 0.1814], ["N", 0.3333, 0.1667, 0.1814], ["N", 0.5, 0.5, 0.1814], ["N", 0.6667, 0.8333, 0.1814], ["N", 0.5, 0.0, 0.1814], ["N", 0.6667, 0.3333, 0.1814], ["N", 0.8333, 0.6667, 0.1814], ["N", 0.8333, 0.1667, 0.1814], ["Ga", 0.0, 0.5, 0.2235], ["Ga", 0.1667, 0.8333, 0.2235], ["Ga", 0.0, 0.0, 0.2235], ["Ga", 0.1667, 0.3333, 0.2235], ["Ga", 0.3333, 0.6667, 0.2235], ["Ga", 0.3333, 0.1667, 0.2235], ["Ga", 0.5, 0.5, 0.2235], ["Ga", 0.6667, 0.8333, 0.2235], ["Ga", 0.5, 0.0, 0.2235], ["Ga", 0.6667, 0.3333, 0.2235], ["Ga", 0.8333, 0.6667, 0.2235], ["Ga", 0.8333, 0.1667, 0.2235], ["N", 0.1667, 0.6667, 0.2372], ["N", 0.3333, 1.0, 0.2372], ["N", 0.1667, 0.1667, 0.2372], ["N", 0.3333, 0.5, 0.2372], ["N", 0.5, 0.8333, 0.2372], ["N", 0.5, 0.3333, 0.2372], ["N", 0.6667, 0.6667, 0.2372], ["N", 0.8333, 1.0, 0.2372], ["N", 0.6667, 0.1667, 0.2372], ["N", 0.8333, 0.5, 0.2372], ["N", 0.0, 0.8333, 0.2372], ["N", 1.0, 0.3333, 0.2372], ["H", 0.3333, 1.0, 0.2592], ["H", 0.1667, 0.1667, 0.2592], ["H", 0.3333, 0.5, 0.2592], ["H", 0.5, 0.8333, 0.2592], ["H", 0.6667, 0.6667, 0.2592], ["H", 0.6667, 0.1667, 0.2592], ["H", 0.8333, 0.5, 0.2592], ["H", 0.0, 0.8333, 0.2592], ["H", 1.0, 0.3333, 0.2592], ["Si", 0.0196, 0.6286, 0.8114], ["O", 0.9104, 0.4729, 0.8212], ["Si", 0.2675, 0.0522, 0.9368], ["O", 0.064, 0.7233, 0.84], ["O", 0.4471, 0.4822, 0.7288], ["O", 0.8168, 0.9106, 0.7074], ["Si", 0.8008, 0.2488, 0.7064], ["Si", 0.7649, 0.341, 0.8117], ["O", 0.8963, 0.7499, 0.7361], ["O", 0.3373, 0.1926, 0.961], ["O", 0.1716, 0.3379, 0.9608], ["O", 0.0853, 0.6287, 0.6895], ["O", 0.4743, 0.0203, 0.8243], ["O", 0.193, 0.0845, 0.9107], ["O", 0.6734, 0.2897, 0.8416], ["Si", 0.5287, 0.0446, 0.9142], ["O", 0.7919, 0.7831, 0.9196], ["O", 0.3111, 0.7914, 0.8538], ["Si", 0.9343, 0.5196, 0.6773], ["O", 0.052, 0.1494, 0.7949], ["O", 0.4048, 0.0731, 0.9208], ["Si", 0.5539, 0.1454, 0.6637], ["O", 0.3055, 0.283, 0.7919], ["O", 0.6335, 0.2691, 0.6413], ["O", 0.523, 0.9873, 0.8817], ["O", 0.4923, 0.3612, 0.9168], ["O", 0.4266, 0.2537, 0.7393], ["Si", 0.0423, 0.8839, 0.6556], ["Y", 0.5307, 0.421, 0.7781], ["Si", 0.8162, 0.1791, 0.9281], ["O", 0.2595, 0.2827, 0.8801], ["Si", 0.5598, 0.3242, 0.8542], ["O", 0.3346, 0.5908, 0.7615], ["O", 0.841, 0.41, 0.7016], ["Y", 0.6972, 0.5352, 0.9207], ["Si", 0.9492, 0.887, 0.716], ["O", 0.7815, 0.0205, 0.9191], ["O", 0.1199, 0.3197, 0.6441], ["Si", 0.2977, 0.1815, 0.6642], ["O", 0.6359, 0.4835, 0.8713], ["O", 0.9541, 0.2947, 0.914], ["O", 0.6257, 0.5301, 0.6363], ["Si", 0.1764, 0.796, 0.8665], ["Y", 0.2137, 0.1013, 0.7624], ["O", 0.6807, 0.3655, 0.7867], ["O", 0.8411, 0.1602, 0.639], ["O", 0.9466, 0.676, 0.7873], ["O", 0.8275, 0.9641, 0.8238], ["O", 0.5987, 0.856, 0.6732], ["O", 0.5763, 0.4051, 0.6906], ["O", 0.3038, 0.2767, 0.691], ["O", 0.6652, 0.6669, 0.6843], ["O", 0.6703, 0.6906, 0.8331], ["Si", 0.9079, 0.8178, 0.945], ["O", 0.425, 0.1952, 0.8669], ["O", 0.4011, 0.1197, 0.6724], ["O", 0.0544, 0.5811, 0.952], ["O", 0.8202, 0.6714, 0.9629], ["Si", 0.45, 0.837, 0.6633], ["O", 0.3697, 0.7095, 0.6416], ["O", 0.991, 0.8318, 0.6871], ["Si", 0.2508, 0.1258, 0.8745], ["O", 0.8334, 0.5741, 0.6646], ["Si", 0.7003, 0.8466, 0.8419], ["Si", 0.738, 0.1353, 0.7702], ["O", 0.5042, 0.9345, 0.9405], ["O", 0.5492, 0.7492, 0.7246], ["O", 0.2924, 0.5842, 0.706], ["Si", 0.2691, 0.6902, 0.7712], ["O", 0.1214, 0.8099, 0.6409], ["O", 0.2068, 0.4923, 0.8852], ["O", 0.1377, 0.7031, 0.8966], ["O", 0.9331, 0.896, 0.7802], ["O", 0.7531, 0.8716, 0.874], ["O", 0.5721, 0.0701, 0.7699], ["O", 0.6908, 0.6365, 0.7731], ["O", 0.1952, 0.3676, 0.8332], ["O", 0.6215, 0.3448, 0.9608], ["O", 0.355, 0.6711, 0.9576], ["O", 0.1835, 0.1196, 0.8399], ["O", 0.0785, 0.0288, 0.7263], ["Si", 0.4393, 0.3478, 0.7123], ["O", 0.1439, 0.6213, 0.7936], ["Si", 0.2315, 0.6925, 0.7067], ["O", 0.5229, 0.4089, 0.8275], ["O", 0.3086, 0.9992, 0.7801], ["Si", 0.5647, 0.546, 0.8484], ["Si", 0.2649, 0.4178, 0.8658], ["O", 0.6507, 0.1502, 0.69], ["Si", 0.5044, 0.7883, 0.9446], ["O", 0.354, 0.2721, 0.635], ["Si", 0.9697, 0.284, 0.656], ["Si", 0.6707, 0.5387, 0.6698], ["Si", 0.4677, 0.9177, 0.8504], ["Si", 0.0202, 0.6489, 0.9224], ["O", 0.8045, 0.2277, 0.7988], ["O", 0.6781, 0.1839, 0.9163], ["O", 0.3992, 0.8229, 0.7849], ["O", 0.2155, 0.9327, 0.9613], ["Si", 0.8555, 0.73, 0.7704], ["O", 0.8106, 0.188, 0.9625], ["O", 0.5493, 0.7606, 0.9126], ["O", 0.5626, 0.8559, 0.838], ["O", 0.932, 0.2484, 0.6896], ["O", 0.1442, 0.0537, 0.6551], ["O", 0.2193, 0.7259, 0.74], ["Y", 0.1483, 0.4541, 0.9286], ["Si", 0.4064, 0.6028, 0.7307], ["Si", 0.717, 0.8672, 0.9072], ["O", 0.4291, 0.5441, 0.8593], ["O", 0.9648, 0.4392, 0.6488], ["Si", 0.1879, 0.2338, 0.8177], ["O", 0.209, 0.9531, 0.8704], ["O", 0.7939, 0.0245, 0.7707], ["Si", 0.436, 0.9828, 0.7906], ["O", 0.3488, 0.8304, 0.689], ["O", 0.9636, 0.9621, 0.9612], ["O", 0.4898, 0.4832, 0.963], ["O", 0.7949, 0.2145, 0.7394], ["O", 0.0207, 0.7943, 0.9279], ["Si", 0.6605, 0.7979, 0.6984], ["O", 0.8749, 0.531, 0.9098], ["Si", 0.4758, 0.3402, 0.9503], ["O", 0.6348, 0.8128, 0.964], ["O", 0.9089, 0.8568, 0.6341], ["O", 0.504, 0.9911, 0.6449], ["Si", 0.8981, 0.0104, 0.7931]]}, "structure_after_r2scan": {"lattice_angstrom": [[9.567, 5.524, 0.0], [-9.567, 5.524, 0.0], [0.0, 0.0, 46.489]], "sites_fractional": [["Ga", 0.9942, 0.4932, 0.6056], ["Ga", 0.1605, 0.8251, 0.6031], ["Ga", 0.9899, 0.9821, 0.6019], ["Ga", 0.161, 0.324, 0.6064], ["Ga", 0.3338, 0.6619, 0.6044], ["Ga", 0.3307, 0.1711, 0.6016], ["Ga", 0.503, 0.4906, 0.6051], ["Ga", 0.6642, 0.8313, 0.5968], ["Ga", 0.5002, 0.9992, 0.6033], ["Ga", 0.6587, 0.3268, 0.6049], ["Ga", 0.8315, 0.6763, 0.6054], ["Ga", 0.8306, 0.1637, 0.6009], ["N", 0.1645, 0.6581, 0.5913], ["N", 0.331, 0.9979, 0.5917], ["N", 0.1542, 0.157, 0.5899], ["N", 0.3335, 0.4926, 0.5926], ["N", 0.4973, 0.8325, 0.5892], ["N", 0.5011, 0.3305, 0.5876], ["N", 0.6642, 0.6659, 0.5889], ["N", 0.8316, 0.9964, 0.5885], ["N", 0.6636, 0.1628, 0.5888], ["N", 0.8299, 0.5011, 0.5936], ["N", 0.0007, 0.8259, 0.5864], ["N", 0.9993, 0.334, 0.5895], ["Ga", 0.1656, 0.6648, 0.5484], ["Ga", 0.3326, 0.9998, 0.5483], ["Ga", 0.1645, 0.166, 0.5479], ["Ga", 0.3334, 0.4981, 0.5491], ["Ga", 0.4985, 0.8335, 0.5468], ["Ga", 0.5011, 0.3336, 0.547], ["Ga", 0.6668, 0.665, 0.547], ["Ga", 0.8346, 0.0008, 0.5464], ["Ga", 0.6659, 0.1667, 0.5474], ["Ga", 0.8331, 0.5005, 0.5493], ["Ga", 0.0001, 0.8323, 0.5462], ["Ga", 0.0011, 0.3348, 0.5479], ["N", 0.0, 0.5, 0.5339], ["N", 0.1667, 0.8333, 0.5339], ["N", 0.0, 0.0, 0.5339], ["N", 0.1667, 0.3333, 0.5339], ["N", 0.3333, 0.6667, 0.5339], ["N", 0.3333, 0.1667, 0.5339], ["N", 0.5, 0.5, 0.5339], ["N", 0.6667, 0.8333, 0.5339], ["N", 0.5, 0.0, 0.5339], ["N", 0.6667, 0.3333, 0.5339], ["N", 0.8333, 0.6667, 0.5339], ["N", 0.8333, 0.1667, 0.5339], ["Ga", 0.0, 0.5, 0.4918], ["Ga", 0.1667, 0.8333, 0.4918], ["Ga", 0.0, 0.0, 0.4918], ["Ga", 0.1667, 0.3333, 0.4918], ["Ga", 0.3333, 0.6667, 0.4918], ["Ga", 0.3333, 0.1667, 0.4918], ["Ga", 0.5, 0.5, 0.4918], ["Ga", 0.6667, 0.8333, 0.4918], ["Ga", 0.5, 0.0, 0.4918], ["Ga", 0.6667, 0.3333, 0.4918], ["Ga", 0.8333, 0.6667, 0.4918], ["Ga", 0.8333, 0.1667, 0.4918], ["N", 0.1667, 0.6667, 0.478], ["N", 0.3333, 1.0, 0.478], ["N", 0.1667, 0.1667, 0.478], ["N", 0.3333, 0.5, 0.478], ["N", 0.5, 0.8333, 0.478], ["N", 0.5, 0.3333, 0.478], ["N", 0.6667, 0.6667, 0.478], ["N", 0.8333, 1.0, 0.478], ["N", 0.6667, 0.1667, 0.478], ["N", 0.8333, 0.5, 0.478], ["N", 0.0, 0.8333, 0.478], ["N", 1.0, 0.3333, 0.478], ["Ga", 0.1667, 0.6667, 0.4359], ["Ga", 0.3333, 1.0, 0.4359], ["Ga", 0.1667, 0.1667, 0.4359], ["Ga", 0.3333, 0.5, 0.4359], ["Ga", 0.5, 0.8333, 0.4359], ["Ga", 0.5, 0.3333, 0.4359], ["Ga", 0.6667, 0.6667, 0.4359], ["Ga", 0.8333, 1.0, 0.4359], ["Ga", 0.6667, 0.1667, 0.4359], ["Ga", 0.8333, 0.5, 0.4359], ["Ga", 0.0, 0.8333, 0.4359], ["Ga", 1.0, 0.3333, 0.4359], ["N", 0.0, 0.5, 0.4222], ["N", 0.1667, 0.8333, 0.4222], ["N", 0.0, 0.0, 0.4222], ["N", 0.1667, 0.3333, 0.4222], ["N", 0.3333, 0.6667, 0.4222], ["N", 0.3333, 0.1667, 0.4222], ["N", 0.5, 0.5, 0.4222], ["N", 0.6667, 0.8333, 0.4222], ["N", 0.5, 0.0, 0.4222], ["N", 0.6667, 0.3333, 0.4222], ["N", 0.8333, 0.6667, 0.4222], ["N", 0.8333, 0.1667, 0.4222], ["Ga", 0.0, 0.5, 0.3801], ["Ga", 0.1667, 0.8333, 0.3801], ["Ga", 0.0, 0.0, 0.3801], ["Ga", 0.1667, 0.3333, 0.3801], ["Ga", 0.3333, 0.6667, 0.3801], ["Ga", 0.3333, 0.1667, 0.3801], ["Ga", 0.5, 0.5, 0.3801], ["Ga", 0.6667, 0.8333, 0.3801], ["Ga", 0.5, 0.0, 0.3801], ["Ga", 0.6667, 0.3333, 0.3801], ["Ga", 0.8333, 0.6667, 0.3801], ["Ga", 0.8333, 0.1667, 0.3801], ["N", 0.1667, 0.6667, 0.3663], ["N", 0.3333, 1.0, 0.3663], ["N", 0.1667, 0.1667, 0.3663], ["N", 0.3333, 0.5, 0.3663], ["N", 0.5, 0.8333, 0.3663], ["N", 0.5, 0.3333, 0.3663], ["N", 0.6667, 0.6667, 0.3663], ["N", 0.8333, 1.0, 0.3663], ["N", 0.6667, 0.1667, 0.3663], ["N", 0.8333, 0.5, 0.3663], ["N", 0.0, 0.8333, 0.3663], ["N", 1.0, 0.3333, 0.3663], ["H", 0.3333, 1.0, 0.3444], ["H", 0.1667, 0.1667, 0.3444], ["H", 0.3333, 0.5, 0.3444], ["H", 0.5, 0.8333, 0.3444], ["H", 0.6667, 0.6667, 0.3444], ["H", 0.6667, 0.1667, 0.3444], ["H", 0.8333, 0.5, 0.3444], ["H", 0.0, 0.8333, 0.3444], ["H", 1.0, 0.3333, 0.3444], ["Ga", 0.0051, 0.5088, 0.9941], ["Ga", 0.1754, 0.8454, 0.9979], ["Ga", 0.0003, 0.0, 0.9999], ["Ga", 0.1691, 0.3365, 0.9982], ["Ga", 0.3378, 0.6658, 0.997], ["Ga", 0.3322, 0.1691, 0.002], ["Ga", 0.5029, 0.5024, 0.0013], ["Ga", 0.6703, 0.8357, 0.0024], ["Ga", 0.5037, 0.0049, 0.0056], ["Ga", 0.6633, 0.3305, 0.0006], ["Ga", 0.8313, 0.6681, 0.0012], ["Ga", 0.8379, 0.1721, 0.9995], ["N", 0.1724, 0.6734, 0.0103], ["N", 0.3386, 0.0064, 0.0153], ["N", 0.1647, 0.1667, 0.0138], ["N", 0.3371, 0.5045, 0.0138], ["N", 0.4986, 0.8347, 0.0138], ["N", 0.4983, 0.3339, 0.0157], ["N", 0.6673, 0.6682, 0.0157], ["N", 0.8366, 0.0047, 0.014], ["N", 0.6702, 0.1687, 0.0151], ["N", 0.8358, 0.5002, 0.0115], ["N", 0.0045, 0.8335, 0.0137], ["N", 0.0031, 0.3433, 0.0123], ["Ga", 0.1671, 0.667, 0.0538], ["Ga", 0.3329, 0.0006, 0.0568], ["Ga", 0.1659, 0.1672, 0.0555], ["Ga", 0.3336, 0.5004, 0.0552], ["Ga", 0.4988, 0.8317, 0.0561], ["Ga", 0.4997, 0.3336, 0.0565], ["Ga", 0.6664, 0.666, 0.0566], ["Ga", 0.8345, 0.0015, 0.0557], ["Ga", 0.6683, 0.1679, 0.0566], ["Ga", 0.835, 0.5, 0.0545], ["Ga", 0.001, 0.8336, 0.0554], ["Ga", 0.0011, 0.336, 0.0543], ["N", 0.0, 0.5, 0.0696], ["N", 0.1667, 0.8333, 0.0696], ["N", 0.0, 0.0, 0.0696], ["N", 0.1667, 0.3333, 0.0696], ["N", 0.3333, 0.6667, 0.0696], ["N", 0.3333, 0.1667, 0.0696], ["N", 0.5, 0.5, 0.0696], ["N", 0.6667, 0.8333, 0.0696], ["N", 0.5, 0.0, 0.0696], ["N", 0.6667, 0.3333, 0.0696], ["N", 0.8333, 0.6667, 0.0696], ["N", 0.8333, 0.1667, 0.0696], ["Ga", 0.0, 0.5, 0.1117], ["Ga", 0.1667, 0.8333, 0.1117], ["Ga", 0.0, 0.0, 0.1117], ["Ga", 0.1667, 0.3333, 0.1117], ["Ga", 0.3333, 0.6667, 0.1117], ["Ga", 0.3333, 0.1667, 0.1117], ["Ga", 0.5, 0.5, 0.1117], ["Ga", 0.6667, 0.8333, 0.1117], ["Ga", 0.5, 0.0, 0.1117], ["Ga", 0.6667, 0.3333, 0.1117], ["Ga", 0.8333, 0.6667, 0.1117], ["Ga", 0.8333, 0.1667, 0.1117], ["N", 0.1667, 0.6667, 0.1255], ["N", 0.3333, 1.0, 0.1255], ["N", 0.1667, 0.1667, 0.1255], ["N", 0.3333, 0.5, 0.1255], ["N", 0.5, 0.8333, 0.1255], ["N", 0.5, 0.3333, 0.1255], ["N", 0.6667, 0.6667, 0.1255], ["N", 0.8333, 1.0, 0.1255], ["N", 0.6667, 0.1667, 0.1255], ["N", 0.8333, 0.5, 0.1255], ["N", 0.0, 0.8333, 0.1255], ["N", 1.0, 0.3333, 0.1255], ["Ga", 0.1667, 0.6667, 0.1676], ["Ga", 0.3333, 1.0, 0.1676], ["Ga", 0.1667, 0.1667, 0.1676], ["Ga", 0.3333, 0.5, 0.1676], ["Ga", 0.5, 0.8333, 0.1676], ["Ga", 0.5, 0.3333, 0.1676], ["Ga", 0.6667, 0.6667, 0.1676], ["Ga", 0.8333, 1.0, 0.1676], ["Ga", 0.6667, 0.1667, 0.1676], ["Ga", 0.8333, 0.5, 0.1676], ["Ga", 0.0, 0.8333, 0.1676], ["Ga", 1.0, 0.3333, 0.1676], ["N", 0.0, 0.5, 0.1814], ["N", 0.1667, 0.8333, 0.1814], ["N", 0.0, 0.0, 0.1814], ["N", 0.1667, 0.3333, 0.1814], ["N", 0.3333, 0.6667, 0.1814], ["N", 0.3333, 0.1667, 0.1814], ["N", 0.5, 0.5, 0.1814], ["N", 0.6667, 0.8333, 0.1814], ["N", 0.5, 0.0, 0.1814], ["N", 0.6667, 0.3333, 0.1814], ["N", 0.8333, 0.6667, 0.1814], ["N", 0.8333, 0.1667, 0.1814], ["Ga", 0.0, 0.5, 0.2235], ["Ga", 0.1667, 0.8333, 0.2235], ["Ga", 0.0, 0.0, 0.2235], ["Ga", 0.1667, 0.3333, 0.2235], ["Ga", 0.3333, 0.6667, 0.2235], ["Ga", 0.3333, 0.1667, 0.2235], ["Ga", 0.5, 0.5, 0.2235], ["Ga", 0.6667, 0.8333, 0.2235], ["Ga", 0.5, 0.0, 0.2235], ["Ga", 0.6667, 0.3333, 0.2235], ["Ga", 0.8333, 0.6667, 0.2235], ["Ga", 0.8333, 0.1667, 0.2235], ["N", 0.1667, 0.6667, 0.2372], ["N", 0.3333, 1.0, 0.2372], ["N", 0.1667, 0.1667, 0.2372], ["N", 0.3333, 0.5, 0.2372], ["N", 0.5, 0.8333, 0.2372], ["N", 0.5, 0.3333, 0.2372], ["N", 0.6667, 0.6667, 0.2372], ["N", 0.8333, 1.0, 0.2372], ["N", 0.6667, 0.1667, 0.2372], ["N", 0.8333, 0.5, 0.2372], ["N", 0.0, 0.8333, 0.2372], ["N", 1.0, 0.3333, 0.2372], ["H", 0.3333, 1.0, 0.2592], ["H", 0.1667, 0.1667, 0.2592], ["H", 0.3333, 0.5, 0.2592], ["H", 0.5, 0.8333, 0.2592], ["H", 0.6667, 0.6667, 0.2592], ["H", 0.6667, 0.1667, 0.2592], ["H", 0.8333, 0.5, 0.2592], ["H", 0.0, 0.8333, 0.2592], ["H", 1.0, 0.3333, 0.2592], ["Si", 0.0088, 0.5999, 0.8124], ["O", 0.9059, 0.4435, 0.8228], ["Si", 0.2727, 0.0423, 0.9377], ["O", 0.0543, 0.6982, 0.8404], ["O", 0.4278, 0.4546, 0.728], ["O", 0.8023, 0.8834, 0.7106], ["Si", 0.7932, 0.2398, 0.707], ["Si", 0.763, 0.3091, 0.8129], ["O", 0.883, 0.7168, 0.7363], ["O", 0.3341, 0.187, 0.9604], ["O", 0.1806, 0.3512, 0.9608], ["O", 0.0757, 0.6197, 0.6902], ["O", 0.4669, 0.9804, 0.8249], ["O", 0.1905, 0.0626, 0.9114], ["O", 0.6695, 0.2567, 0.8424], ["Si", 0.5316, 0.0353, 0.913], ["O", 0.8333, 0.811, 0.916], ["O", 0.298, 0.7583, 0.8577], ["Si", 0.9246, 0.5106, 0.6781], ["O", 0.0481, 0.1118, 0.7962], ["O", 0.4111, 0.0659, 0.9216], ["Si", 0.5465, 0.1338, 0.664], ["O", 0.3037, 0.2436, 0.7932], ["O", 0.6229, 0.2573, 0.6415], ["O", 0.5191, 0.9657, 0.8816], ["O", 0.5042, 0.3507, 0.9174], ["O", 0.4206, 0.2288, 0.7383], ["Si", 0.0267, 0.8659, 0.6557], ["Y", 0.5274, 0.3826, 0.7785], ["Si", 0.8201, 0.185, 0.9279], ["O", 0.262, 0.2592, 0.8804], ["Si", 0.5603, 0.2979, 0.8552], ["O", 0.3086, 0.5532, 0.7607], ["O", 0.8327, 0.4008, 0.7025], ["Y", 0.6692, 0.5602, 0.9197], ["Si", 0.9351, 0.8588, 0.7177], ["O", 0.7988, 0.0302, 0.9191], ["O", 0.1132, 0.3126, 0.6446], ["Si", 0.2858, 0.1615, 0.6641], ["O", 0.6364, 0.458, 0.8714], ["O", 0.9555, 0.3092, 0.9148], ["O", 0.6133, 0.5165, 0.6366], ["Si", 0.1608, 0.7639, 0.8682], ["Y", 0.2146, 0.0697, 0.7627], ["O", 0.6789, 0.3309, 0.7873], ["O", 0.835, 0.154, 0.6394], ["O", 0.9298, 0.6399, 0.7882], ["O", 0.7912, 0.9362, 0.8184], ["O", 0.5916, 0.8459, 0.6763], ["O", 0.5619, 0.3849, 0.69], ["O", 0.2865, 0.2486, 0.6917], ["O", 0.6474, 0.6472, 0.685], ["O", 0.6826, 0.6741, 0.8367], ["Si", 0.9245, 0.8257, 0.9448], ["O", 0.4231, 0.1688, 0.8673], ["O", 0.39, 0.1004, 0.672], ["O", 0.042, 0.561, 0.9532], ["O", 0.8125, 0.6866, 0.9626], ["Si", 0.4461, 0.8266, 0.6645], ["O", 0.3713, 0.7008, 0.6422], ["O", 0.9763, 0.8149, 0.6871], ["Si", 0.2482, 0.0991, 0.8754], ["O", 0.8203, 0.5602, 0.6652], ["Si", 0.6927, 0.8255, 0.8417], ["Si", 0.7417, 0.1149, 0.7697], ["O", 0.515, 0.926, 0.9386], ["O", 0.5321, 0.7222, 0.7264], ["O", 0.2799, 0.5665, 0.7051], ["Si", 0.2568, 0.6619, 0.7713], ["O", 0.1031, 0.7895, 0.6406], ["O", 0.2137, 0.4727, 0.8837], ["O", 0.1047, 0.6605, 0.8972], ["O", 0.9155, 0.858, 0.7812], ["O", 0.768, 0.8911, 0.8715], ["O", 0.5749, 0.0342, 0.771], ["O", 0.6761, 0.6, 0.7735], ["O", 0.1951, 0.3363, 0.8329], ["O", 0.6038, 0.2873, 0.9641], ["O", 0.3714, 0.6675, 0.9567], ["O", 0.1767, 0.0866, 0.8415], ["O", 0.0665, 0.9965, 0.7287], ["Si", 0.4257, 0.3238, 0.712], ["O", 0.1345, 0.5979, 0.7942], ["Si", 0.223, 0.6777, 0.7069], ["O", 0.5287, 0.3838, 0.8272], ["O", 0.3122, 0.9693, 0.7797], ["Si", 0.57, 0.5211, 0.8478], ["Si", 0.2675, 0.3918, 0.8651], ["O", 0.6427, 0.1418, 0.6906], ["Si", 0.5218, 0.7856, 0.9438], ["O", 0.3447, 0.2584, 0.6359], ["Si", 0.9631, 0.2776, 0.6565], ["Si", 0.6564, 0.5222, 0.6701], ["Si", 0.4545, 0.881, 0.8521], ["Si", 0.9983, 0.6271, 0.9249], ["O", 0.8059, 0.1988, 0.7994], ["O", 0.6792, 0.1762, 0.9143], ["O", 0.3948, 0.7869, 0.7849], ["O", 0.2361, 0.9283, 0.9627], ["Si", 0.841, 0.6944, 0.7708], ["O", 0.8114, 0.1856, 0.9624], ["O", 0.5808, 0.7554, 0.913], ["O", 0.54, 0.8052, 0.8417], ["O", 0.9251, 0.2409, 0.6901], ["O", 0.1324, 0.0352, 0.6541], ["O", 0.2112, 0.7071, 0.7405], ["Y", 0.1569, 0.4603, 0.927], ["Si", 0.3874, 0.5745, 0.7304], ["Si", 0.7448, 0.8831, 0.9053], ["O", 0.4326, 0.5158, 0.8585], ["O", 0.9575, 0.4316, 0.6495], ["Si", 0.1841, 0.1987, 0.8185], ["O", 0.2027, 0.923, 0.873], ["O", 0.8125, 0.018, 0.7659], ["Si", 0.4362, 0.9479, 0.7908], ["O", 0.34, 0.8169, 0.6894], ["O", 0.989, 0.971, 0.9612], ["O", 0.5197, 0.4739, 0.9629], ["O", 0.7869, 0.2061, 0.74], ["O", 0.035, 0.7846, 0.9329], ["Si", 0.6461, 0.7767, 0.7007], ["O", 0.8394, 0.5324, 0.9164], ["Si", 0.4894, 0.3208, 0.9504], ["O", 0.6495, 0.8151, 0.9643], ["O", 0.8955, 0.8421, 0.6339], ["O", 0.5019, 0.9802, 0.6457], ["Si", 0.8907, 0.9827, 0.7912]]}, "definitions": "The barrier for holes is the channel's valence edge less the insulator's, and that for electrons is the insulator's conduction edge less the channel's. By our own rule, the glass's valence edge passes over one filled level for every 20 anions, which in oxides usually puts it 0.2 to 0.7 eV under the highest, and with nitrogen can put it further. Its conduction edge passes over up to as many empty levels that are spread over fewer than ten atoms.", "run_times": ["r²SCAN and HSE06 on the channel's crystal (4 atoms): 11 s on 16 vCPUs (Intel Xeon).", "melt, quench and vibrations of the glass with PET-MAD, 6 runs (115 atoms): 2,351 to 2,452 s each on 4 vCPUs (AMD EPYC).", "r²SCAN relaxation of the glass in the DFT code, 6 runs (115 atoms): 103 to 440 s each on 16 vCPUs (AMD EPYC).", "levels of the glass in the DFT code, once with HSE06 and twice with dielectric-dependent PBE0, 6 runs (115 atoms): 226 to 365 s each on 16 vCPUs (AMD EPYC).", "melt and quench of the insulator on the channel with PET-MAD, 10 runs (295 atoms): 897 to 1,769 s each on 16 vCPUs (AMD EPYC, Intel Xeon).", "r²SCAN relaxation of the stack in the DFT code, 10 runs (385 atoms): 435 to 673 s each on 16 vCPUs (AMD EPYC, Intel Xeon)."]}